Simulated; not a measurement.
{"formula": "CaCuAuSi2", "space_group": "I-4m2", "property": "surface energy and work function", "of": {"face": "(1 1 2)", "termination": "Si, with CaCuAu at 0.59 Å beneath it as cut"}, "method": {"name": "r²SCAN on a slab", "program": "dft", "known_error": "In our r²SCAN tests, work functions were 0.2 eV too low on average and up to 0.7 (37 faces of 16 crystals), and five elements' mean surface energies within 21% of measurement; compounds' are untested."}, "notes": ["The surface stress is rough: in our test on one face of a metal, it went from 0.8 to 1.9 N/m with the mesh and the thickness.", "The cut breaks 11.6 Ca–Si (3.16 Å), 5.8 Au–Si (2.48 Å), 5.8 Ca–Au (3.27 Å), 5.8 Ca–Cu (3.27 Å), 5.8 Cu–Au (2.94 Å) and 5.8 Cu–Si (2.48 Å) bonds per nm², for the two new faces together.", "The slab is bare and stoichiometric. A learned potential (PET-OMat) chose its cut and starting positions, from which r²SCAN relaxed it. A reconstruction may have been missed, and no other thickness was tried.", "The values leave out spin–orbit coupling."], "values": {"surface_energy_J_per_m2": 1.05, "work_function_eV": 4.33, "tensile_surface_stress_averaged_over_directions_N_per_m": 0.5, "outer_atoms_move_out_from_slab_middle_A": {"Si": 0.1}}, "structure": {"cell": {"a": 4.159, "c": 10.086}, "sites": [["Ca", "2a", 0, 0, 0], ["Cu", "2c", 0, 0.5, 0.25], ["Au", "2d", 0, 0.5, 0.75], ["Si", "4e", 0, 0, 0.3846]], "relaxed_in": "r²SCAN", "starting_structure": "a calculated one from the Open Quantum Materials Database", "slab": {"atoms": 30, "thickness_A": 15.2, "surface_cell": {"a": 5.84, "b": 5.88, "gamma": 90.0}}}, "ground_state": {"method": "r²SCAN", "program": "dft", "energy_above_hull_meV_per_atom": 1, "magnetic_order": "none"}, "run_times": {"this_property": ["The learned potential PET-OMat, first guess at the structure, which DFT may not use (5 atoms): 8 s on 4 vCPUs (AMD EPYC).", "The learned potential PET-OMat, screening and relaxations of candidate slabs, 3 runs (at most 112 atoms): from 41 s (1 face) to 3.1 min (12 faces) on 16 vCPUs (AMD EPYC), summing to 4.8 min.", "r²SCAN relaxation in a fixed cell, 6 runs (cell with vacuum): from 56 s (30 atoms, 49 k-points, 5 steps) to 3.1 min (40 atoms, 35 k-points, 5 steps) on 16 vCPUs (Intel Xeon), summing to 9.3 min.", "r²SCAN single point, 9 runs: from 46 s (10 atoms, 1,183 k-points) to 2.7 min (10 atoms, 1,190 k-points) on 16 vCPUs (Intel Xeon), summing to 14 min.", "r²SCAN single point, 2 runs (5 atoms): 2.0 min (2,873 k-points) and 3.5 min (2,600 k-points) on 4 vCPUs (Intel Xeon).", "Together these used 7.7 vCPU-hours.", "These runs were for 6 cuts of its faces together."]}}